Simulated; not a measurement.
{"formula": "Ba6Pd3O", "space_group": "Cmc2_1", "property": "Bader charges", "method": {"name": "r²SCAN, with Bader's analysis of the density", "program": "our DFT code", "known_error": "In our tests on over 100 crystals, our DFT code's and VASP's mean charges of an element differed by 0.01 e in the median, and by about 0.3 e at most, in perchlorates, where our DFT code's match a calculation with all the electrons."}, "notes": ["Sites are numbered by element in the order of the structure's list, and are given only where an element's atoms differ by 0.05 e or more.", "A Bader charge is not an oxidation state: in a salt it's usually smaller, and in an alloy it also counts how the atoms share the space.", "Our own script averages the atoms' charges, and gives any maximum of the density on a bond between two like atoms of a non-metal or metalloid to those atoms.", "Electrons between the atoms, as in an electride, count as an atom's unless the density has a maximum there."], "caution": "The crystal's structure or ground state is in some doubt; see the notes after the results.", "values": {"mean_charges_e": {"Ba": 1.11, "Pd": -1.72, "O": -1.48}, "charges_of_unlike_sites_e": {"Ba1": 1.2, "Ba2": 1.17, "Ba3": 1.14, "Ba4": 0.99, "Pd1": -1.81, "Pd2": -1.67}, "mean_basin_volumes_Å3": {"Ba": 34.8, "Pd": 47.5, "O": 20.1}}, "structure": {"cell": {"a": 12.457, "b": 15.743, "c": 7.571}, "sites": [["Ba", "4a", 0, 0.0506, 0], ["Ba", "4a", 0, 0.2143, 0.4591], ["Ba", "8b", 0.1544, 0.2676, 0.9713], ["Ba", "8b", 0.1636, 0.4779, 0.4622], ["Pd", "4a", 0, 0.3903, 0.7384], ["Pd", "8b", 0.1767, 0.1051, 0.6886], ["O", "4a", 0, 0.197, 0.1271]], "relaxed_in": "r²SCAN", "starting_structure": "a calculated one from the Alexandria database"}, "ground_state": {"method": "r²SCAN", "program": "our DFT code", "energy_above_hull_meV_per_atom": 58, "magnetic_order": "ferromagnetic", "kind_of_order_is_decided_in_this_method": false}, "notes_on_the_results": {"notes": ["The remaining notes are on the crystal's structure and ground state.", "The magnetic order is undecided, since a rougher run with opposed spins, which are slight within the atomic spheres, ended near or below parallel spins and wasn't followed up. DFT often gives a metal weak moments that the real one lacks, so this one's may not be real."]}, "run_times": {"this_property": ["Our DFT code, r²SCAN single point with Bader charges (20 atoms, 120 k-points, spin-polarised): 21 min on 16 vCPUs (Intel Xeon)."]}}